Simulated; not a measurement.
{"formula": "SrAu", "space_group": "Cmcm", "property": "Mössbauer parameters", "of": {"nucleus": "197Au"}, "method": {"name": "r²SCAN", "program": "dft", "known_error": "Those of linear gold(I) were 11 to 38% too small, and those of square-planar gold(III) up to 1.9 mm/s off, most of all where the measured one is near zero."}, "notes": ["Spin–orbit coupling is left out, which can move the gradients at and beside Au. In our tests it moved some heavy elements' by next to nothing, and Bi's in Bi₂Se₃ by over half.", "The line was fitted to shifts from −1.47 to +2.45 mm/s, so one outside that range may be further off."], "values": {"sites": {"Au": {"isomer_shift_mm_per_s": null, "quadrupole_splitting_mm_per_s": 1.41, "Vzz_1e21_V_per_m2": 12.6, "asymmetry": 0.57, "Vzz_axis": "along a"}}}, "structure": {"cell": {"a": 4.309, "b": 11.587, "c": 4.721}, "sites": [["Sr", "4c", 0, 0.1385, 0.25], ["Au", "4c", 0, 0.4229, 0.25]], "relaxed_in": "r²SCAN", "starting_structure": "a calculated one from the Alexandria database"}, "ground_state": {"method": "r²SCAN", "program": "dft", "energy_above_hull_meV_per_atom": 0, "magnetic_order": "none"}, "notes_on_the_results": {"notes": ["The parameters are for atoms at rest. Velocities are for the γ ray of 77.3 keV. The splitting has the sign of eQVzz, for the ground level's tabulated quadrupole moment Q of +547 mb (Stone, IAEA, INDC(NDS)-0833, 2021).", "At Au the isomer shift comes out as +6.58 mm/s.", "By Löwdin's projections in the DFT code, Au's d orbitals hold 9.71 electrons, and dxy + dx²−y² − (dxz + dyz)/2 − dz² is 0.00, with z along the axis of Vzz. These counts move charge from anions to cations, so they compare only between sites with like neighbours, and to about 0.03 electron. A positive imbalance makes Vzz more positive, but uneven p orbitals, which aren't counted, often outweigh it.", "The isomer shift is against a source in Pt, from the density at the nucleus by a straight line that is fitted to the measured shifts of 12 sites. It misses those by nearly a fifth of their range, so the shift isn't given as a value."]}, "run_times": {"this_property": ["r²SCAN single point with electric field gradients (4 atoms, 8,712 k-points): 87 s on 4 vCPUs (Intel Xeon).", "r²SCAN single point with electric field gradients on a coarser k-mesh as a check (4 atoms, 3,600 k-points): 46 s on 4 vCPUs (Intel Xeon).", "r²SCAN single point (4 atoms, 1,920 k-points): 25 s on 4 vCPUs (AMD EPYC).", "Together these used 11 vCPU-minutes."]}}